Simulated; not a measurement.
{"formula": "Y3CuO6", "space_group": "P-1", "property": "point defect", "of": {"defect": "Zr on Y's site", "site": ["Y", "1a", 0, 0, 0]}, "method": {"name": "DD-RSH-CAM supercell at one k-point, with the atoms held where r²SCAN left them after a search in PBEsol, and corrected for its size", "program": "VASP 6.6.1, with our DFT code for the band gap and the permittivities, and pydefect 0.10.1 for the correction", "known_error": "Seventeen donors' levels were 0.19 eV from measured ones on average, but the six deeper than 0.1 eV were 0.4 off and the worst 1.7."}, "notes": ["Charges from +1 to −1 were calculated, in a supercell of 60 atoms whose images lie 9.9 Å apart. There, at one mean-value k-point, away from Γ, VASP relaxed eleven defect structures with PBEsol, and then, with r²SCAN, the best at each charge that the defect held. A relaxation stops, often at its first step in the second functional, once it is predicted to gain under 4 meV more in the first or 8 meV in the second, and that gain is counted. One that runs out of steps may have up to 50 meV left. The size correction (after Kumagai and Oba) uses a static permittivity of 12 to 21 by axis. Of two sites it is on the one that is lowest at a charge of +1, by 0.09 eV in PBEsol. Its other charges were started only there, and on another site its levels may differ.", "VASP then ran DD-RSH-CAM on two of the defect's structures and on the perfect cell, with the atoms held. Those are the states that were stable in r²SCAN or might become so, with any other spin that lay lowest in PBEsol but that neither of the two could hold, and the hybrid hasn't tested any other charge. The valence-band top is the perfect cell's highest level, moved by r²SCAN's step from its k-point to the true top, and the gap of 3.6 eV is DD-RSH-CAM's by our DFT code. DD-RSH-CAM's share of exact exchange falls from 100% at short range to 19% at long range, which is the inverse of the crystal's electronic permittivity, and is half way between at 0.3 Å. In our tests DD-RSH-CAM gives Cu₂O its measured gap, but makes those of CuCl, CuBr and CuI 0.5 to 0.8 eV too wide.", "Only the nearest neighbours are listed, so longer bonds may be left out.", "The remaining notes are on the crystal's structure and ground state.", "In our tests on oxides and fluorides of Cu or Ag that is beyond divalent, the gap in r²SCAN was typically 45 to 65% narrower than HSE06's, which may itself be too wide."], "caution": "Some of these results are doubtful; see the notes after them.", "structure": {"cell": {"a": 3.579, "b": 5.394, "c": 6.826, "alpha": 91.11, "beta": 102.29, "gamma": 91.53}, "sites": [["Y", "1a", 0, 0, 0], ["Y", "2i", 0.3908, 0.468, 0.73], ["Cu", "1b", 0, 0, 0.5], ["O", "2i", 0.1236, 0.8049, 0.302], ["O", "2i", 0.1499, 0.2904, 0.388], ["O", "2i", 0.4798, 0.7428, 0.9788]], "relaxed_in": "r²SCAN", "starting_structure": "a calculated one from the Open Quantum Materials Database"}, "values": {"host_band_gap_eV": 3.57, "stable_charges": null, "transition_levels": [{"charges": "+1/0", "above_valence_band_eV": null, "below_conduction_band_eV": null}]}, "ground_state": {"method": "r²SCAN", "program": "our DFT code", "energy_above_hull_meV_per_atom": 20, "magnetic_order": "none"}, "notes_on_the_results": {"notes": ["As the Fermi level rises through the gap, the defect's charge seems to go from +1 to 0. (+1/0) isn't settled, and came out 0.36 eV above the valence-band top and 3.20 eV below the conduction-band bottom. No negative state was found to be stable in the gap (but no starting structure put a second electron into the first one's distortion).", "Counting from the valence-band top, the study from r²SCAN's energies, in HSE06's gap of 2.3 eV, has (+1/0) at 1.52 eV. That puts (+1/0) 0.74 eV below HSE06's conduction-band bottom. That study's energy at a charge of 0 isn't plain r²SCAN's, whose self-interaction tends to spread a carrier. The trapped electron's energy is taken from its orbital, as calculated in the same structure without that carrier. Not all of that study's levels are settled.", "At a charge of +1, it has 6 O at 2.11 to 2.19 Å, where Y had 6 O at 2.26 to 2.30 Å. At a charge of 0, with one unpaired electron and 54% of the atoms' spin on six Cu, it has 6 O at 2.10 to 2.19 Å, where Y had 6 O at 2.26 to 2.30 Å.", "At a charge of 0, DD-RSH-CAM leaves a force of 1.1 eV/Å, net of any in the perfect cell, on an atom, so that state might gain up to some tenths of an eV by relaxing. With self-interaction taken out, the study in r²SCAN traps an electron 0.74 eV from the conduction-band bottom, at a charge of 0. Methods can differ by half an eV or more on such a carrier, even on one structure.", "Where Zr has a partly filled d or f shell, its levels are less sure, since its structures and spins come from semilocal functionals, and a hybrid too can misplace such a shell. At a charge of 0 the host's own atoms have taken moments in the hybrid, which the runs without spin lack. That can make it far too stable, so these levels and energies can't be trusted. At a charge of −1 the extra electrons spread widely from each of the search's usual starting structures that settled in PBEsol, whose conduction band lies too low. So four distorted starting structures were relaxed again at a k-point where that band lies 0.23 eV higher. None gave a settled structure with those electrons localised in the gap. A DX centre isn't ruled out."]}, "run_times": {"this_property": ["Our DFT code, r²SCAN DFPT permittivity and Born charges with their ground state (10 atoms, 192 k-points, further k-points of its own for the field's response): 23 s on 16 vCPUs (AMD EPYC).", "Our DFT code, RPA@r²SCAN dielectric matrix at one q-point with its ground state (10 atoms, 4 k-points, 1,155 empty bands, 150 eV screening cutoff): 15 s on 16 vCPUs (AMD EPYC).", "Our DFT code, DD-RSH-CAM single point (10 atoms, 128 k-points): 2.1 min on 16 vCPUs (AMD EPYC).", "Our DFT code, DD-RSH-CAM's screened stand-in single point with band energies (10 atoms, 128 k-points, bands at 1 k-point): 2.2 min on 16 vCPUs (AMD EPYC).", "Our DFT code, r²SCAN single point (10 atoms, 84 k-points): 9 s on 4 vCPUs (AMD EPYC).", "Our DFT code, HSE06 single point with band energies (10 atoms, 128 k-points, bands at 1 k-point): 2.6 min on 16 vCPUs (AMD EPYC).", "Our DFT code, r²SCAN single point with band energies (10 atoms, 144 k-points, bands at 4 k-points): 10 s on 4 vCPUs (AMD EPYC).", "Our DFT code, r²SCAN DFPT Γ-point phonons, permittivity and Born charges with their ground state (10 atoms, 192 k-points, further k-points of its own for the field's response): 38 s on 16 vCPUs (Intel Xeon).", "pydefect, finite-size charge corrections, 17 runs: 2 to 4 s each on 4 vCPUs, summing to 45 s.", "Its runs, timed or not, include those on the perfect crystal, and the semilocal search for the defect's structures."]}}